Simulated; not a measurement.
{"formula": "Fr2AgCmBr6", "space_group": "Fm-3m", "property": "relaxed structure and formation energy", "method": {"name": "r²SCAN+rVV10", "program": "dft", "known_error": "On compounds of Pa to Cm in our tests, with or without rVV10, it missed over 50 measured formation enthalpies by 0.07 to 0.08 eV per atom and 147 volumes by 2.2% on average."}, "notes": ["DFT took every step of the relaxation. No distortion of lower symmetry was looked for, except any that an order of spins or orbitals brings, so the crystal may be unstable against one.", "The values with spin–orbit coupling rest on a further run, with no atom moved and the spins started along c. All the others leave it out. With Pa to Cm we haven't tested the coupling's effect on the formation energy against measurement, and it can differ much between functionals and between programs.", "The hull is built from a list of measured and predicted phases of these elements, in the same method. Most of those were relaxed by a learned potential and then loosely by DFT, which in a few left the potential's cell as it was.", "The density takes Cm's mass number as 247.", "Our list of phases has no other structure of this formula, so none was compared.", "Nearly all the compounds of Cm and Fr from which the hull is built are copies of like elements' compounds, so a missing competing phase is likelier than usual.", "Francium and curium have no stable isotopes, so this crystal is radioactive.", "Its gap is called direct or indirect in the zone of the magnetic cell, which is twice as large as the crystal's primitive cell and folds its bands.", "The gap of a halide in r²SCAN+rVV10 is typically 25 to 35% too narrow, by our tests.", "With spin–orbit coupling a gap in r²SCAN+rVV10 is usually too narrow, so it needn't be nearer the real one than the gap without.", "r²SCAN+rVV10 can choose the wrong magnetic order, or give one to a crystal that really has none."], "caution": "Some of these results are doubtful; see the notes after them.", "structure": {"cell": {"a": 11.294}, "sites": [["Fr", "8c", 0.25, 0.25, 0.25], ["Ag", "4a", 0, 0, 0], ["Cm", "4b", 0.5, 0.5, 0.5], ["Br", "24e", 0.2494, 0, 0]], "relaxed_in": "r²SCAN+rVV10", "before_relaxation": {"source": "a guess, made by putting other elements into another crystal's structure, with its cell estimated from like compounds, by learned potentials and a fit to DFT's volumes", "space_group": "Fm-3m", "cell": {"a": 11.526}, "sites": [["Fr", "8c", 0.25, 0.25, 0.25], ["Ag", "4a", 0, 0, 0], ["Cm", "4b", 0.5, 0.5, 0.5], ["Br", "24e", 0.2493, 0, 0]]}}, "values": {"formation_energy_eV_per_atom": -1.756, "energy_above_hull_meV_per_atom": 0, "band_gap_eV": 2.89, "gap_is_direct": true, "least_direct_gap_eV": 2.89, "density_g_per_cm3": 5.9, "volume_Å3_per_atom": 36.01, "magnetic_order": "antiferromagnetic", "kind_of_order_is_decided_in_this_method": false, "net_moment_μB_per_formula_unit": 0.0, "formation_energy_with_spin_orbit_eV_per_atom": -1.745, "band_gap_with_spin_orbit_eV": 2.66, "dimensions_of_bonding": 3, "is_polar": false, "nearest_neighbours_Å": {"Ag–Br": 2.82, "Cm–Br": 2.83, "Fr–Br": 3.99}, "neighbours": {"Fr": "12 Br at 3.99 Å [FrBr₁₂ cuboctahedron]", "Ag": "6 Br at 2.82 Å [AgBr₆ octahedron]", "Cm": "6 Br at 2.83 Å [CmBr₆ octahedron]", "Br": "1 Ag at 2.82 Å, 1 Cm at 2.83 Å and 4 Fr at 3.99 Å"}, "lowest_mixture_of_other_formulas": [{"formula": "Fr3Cm2Br9", "space_group": "R-3c", "share_of_atoms": 0.467, "formation_energy_eV_per_atom": -2.078, "structure_is_by_analogy": true}, {"formula": "Fr3CmBr6", "space_group": "C2/c", "share_of_atoms": 0.333, "formation_energy_eV_per_atom": -2.063, "structure_is_by_analogy": true}, {"formula": "AgBr", "space_group": "Fm-3m", "share_of_atoms": 0.2, "formation_energy_eV_per_atom": -0.436, "structure_is_from": "the Materials Project"}], "energy_above_that_mixture_meV_per_atom": -11}, "notes_on_the_results": {"notes": ["Through its 6 Br, Ag shares corners with 6 Cm. Through its 6 Br, Cm shares corners with 6 Ag. That count leaves out Fr.", "The formation energy is relative to bcc Fr (a calculated form, as the solid has never been made), fcc Ag, antiferromagnetic distorted double hcp Cm and solid Br₂.", "The relaxed crystal is itself among the listed phases, one built by analogy with a form of Cs₂AgCeBr₆.", "The magnetic order is undecided, since the lowest states are too close to rank with confidence. The spins lie 8.0 Å or more apart and hardly couple, so they would be paramagnetic at all but the lowest temperatures."]}, "run_times": {"relaxation_and_ground_state": ["r²SCAN+rVV10 single point, 5 runs (spin-polarised): from 17 s (10 atoms, 3×3×3 k-mesh, light settings) to 63 s (10 atoms, 3×3×3 k-mesh) on 4 vCPUs, summing to 3.0 min.", "r²SCAN+rVV10 relaxation (10 atoms, 3×3×3 k-mesh, spin-polarised, 6 steps): 96 s on 4 vCPUs (AMD EPYC).", "r²SCAN+rVV10 relaxation, 3 runs (spin-polarised, 2 steps): from 31 s (10 atoms, 5×5×5 k-mesh) to 1.8 min (20 atoms, 64 k-points) on 16 vCPUs (Intel Xeon), summing to 2.9 min.", "r²SCAN+rVV10 single point with band energies, 3 runs (20 atoms, spin-polarised): from 57 s (8 k-points, bands at 10 k-points) to 92 s (64 k-points, bands at 26 k-points) on 16 vCPUs (Intel Xeon), summing to 3.8 min.", "r²SCAN+rVV10+SOC single point with band energies, 2 runs (20 atoms, 8 k-points): 6.5 min (bands at 10 k-points) and 31 min (with a search for the band edges over many further k-points) on 16 vCPUs (Intel Xeon).", "Together these used 12 vCPU-hours."]}}